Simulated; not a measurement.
{"formula": "Ni14RuCu", "space_group": "Amm2", "property": "magnetic ground state among collinear orders", "method": {"name": "r²SCAN", "program": "dft", "known_error": "On metals of V to Ni other than oxides and halides in our tests, it told rightly whether a magnet has a net moment or is an antiferromagnet in 82 of 96, made strong magnets' net moments 14% too large on average, and gave moments to 13 of 22 that have no magnetic order. Its competing phases and elements may have used any of our builds. Put on one zero, their energies agreed within 0.13 meV per atom in nine of ten, but about one magnetic run in fifty ended in another state."}, "notes": ["The moments are spins alone, and a site's is that within a sphere whose radius is about 0.4 of its atom's shortest bond.", "A label such as Ni1 counts that element's sites, in the structure's order.", "Moments that are too large can reverse the polarisation's sign, as they do in iron.", "In our tests r²SCAN made most magnetic metals' net moments too large, a few by over half. A weak moment can be several times too large, and even a large one may not be real."], "caution": "Some of these results are doubtful; see the notes after them.", "structure": {"cell": {"a": 8.119, "b": 4.98, "c": 8.589}, "sites": [["Ni", "2a", 0, 0, -0.0003], ["Ni", "2a", 0, 0, 0.5], ["Ni", "4c", 0.248, 0, 0.1664], ["Ni", "4c", 0.2486, 0, 0.6667], ["Ni", "4d", 0, 0.25, 0.2489], ["Ni", "4e", 0.5, 0.2471, 0.083], ["Ni", "8f", 0.2465, 0.251, 0.4177], ["Ru", "2b", 0.5, 0, 0.3342], ["Cu", "2b", 0.5, 0, 0.8341]], "relaxed_in": "r²SCAN", "starting_structure": "a calculated one from the Alexandria database"}, "values": {"magnetic_order": "ferromagnetic", "kind_of_order_is_decided_in_this_method": true, "net_moment_μB_per_formula_unit": 11.41, "magnetisation_T": 0.77, "site_moments_μB": {"Ni1": 0.7, "Ni2": 0.82, "Ni3": 0.79, "Ni4": 0.85, "Ni5": 0.81, "Ni6": 0.76, "Ni7": 0.77, "Ru": 1.2, "Cu": 0.06}, "spin_polarisation_at_fermi_level_percent": -72, "list_of_orders": [{"order": "parallel spins", "energy_meV_per_magnetic_atom": 0}, {"order": "no moments", "energy_meV_per_magnetic_atom": 91}]}, "ground_state": {"method": "r²SCAN", "program": "dft", "energy_above_hull_meV_per_atom": 63}, "notes_on_the_results": {"notes": ["By their coarse meshes of k-points, the list's energies can be several meV off.", "The polarisation is averaged over about 0.1 eV, and is negative since it favours the minority spin.", "This is the lowest state found from 13 collinear starts. The list's distances and energies, per Ni or Ru atom, are from rougher runs with fewer k-points, on the structure relaxed from parallel spins. With the two compared states relaxed and with the full k-points, the best other state lies 87 meV per Ni or Ru atom higher.", "The ground state leaves out spin–orbit coupling, which is strong on Ru, and can change or remove the moments, and with them the order and any gap."]}}